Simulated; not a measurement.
{"title": "Electromigration barriers: the Al vacancy on Ru2Al3(112)", "crystal": {"formula": "Ru2Al3", "structure": "Os2Al3 type", "space group": "I4/mmm (139)", "r²SCAN conventional cell's edges in Å, and its angles": [3.077, 3.077, 14.286, 90.0, 90.0, 90.0]}, "face": "An ideal cut, bare and relaxed, with no search for a reconstruction or segregation. It has Al and Ru outermost. Of this plane's 5 ideal cuts it's the lowest in r²SCAN, at the exact composition. Those cuts are all between whole layers. A face with only part of its top layer wasn't among them, and can be lower.", "method": "Plane-wave PAW DFT, in a periodic slab of 92 atoms, 8.9 Å thick, with its lowest layers held, about 15 Å of vacuum and a dipole correction, at the perfect crystal's lattice at 0 K, with no spin–orbit coupling or zero-point energy. The learned potential PET-MAD proposed the starting structures, and gives none of the values. Structures and vibrations are r²SCAN's, without spin, with 0.25 eV of Gaussian smearing and k-points about 0.21 Å⁻¹ apart. Energies are single points on an interpolated mesh that is twice as fine, extrapolated from 0.15 eV of smearing to none, each with a search for lower electronic and magnetic states at 0.27 Å⁻¹. PBEsol and RPBE take those structures, scaled to their own volumes of the crystal. The smooth cutoff's middle is 450 eV in r²SCAN and 360 eV in the others.", "lab_check": "This method missed its lab check. The main method differed from 11 measured barriers of a metal's own adatom, on faces of Al, Cu, Ir, Rh and W, by 22% on average (9 too high), and gave no value for 1 more. Our limit for passing is 20%. Vacancies, formation energies and compounds' faces are unchecked.", "our_tests": "In r²SCAN, on pure metals, larger slabs moved 47 defects' easiest barriers on average by 5% of their mean size (0.29 eV at most, and 8 by over 10%), their formation energies by 10% (0.22 eV, and 22), and 39 activation energies by 4% (0.28 eV, and 7). Denser k-points moved barriers and activation energies by under 1% on average, and δD's prefactor by up to twofold. Compounds' faces weren't tested so. A search can miss a lower form or route. ", "about": "As this defect travels it carries 1 Al atom the other way. A migration barrier is the highest saddle of the lowest route found on which the defect advances without end, over the lowest form that has the same atoms, which needn't lie on that route. How much it carries depends on its number too, so the activation energy adds its formation energy, with atoms taken from or given to the bulk. That is an effective energy at 300 °C, with the chemical potentials that the bulk's single defects set at the exact composition. δD is its number per area in equilibrium, with its vibrations' entropy, times its diffusion coefficient and an atom's volume, on a terrace with no steps or thermal expansion. Neither δD nor the activation energy is given where it forms for under 0.15 eV in this slab, since a face with so cheap a defect wouldn't stay as it was cut. Rates are from classical harmonic transition-state theory, with the forms in equilibrium with each other, and are poor for barriers under about 0.15 eV. All methods use r²SCAN's vibrations of all the free atoms, in which any mode under 0.9 THz counts as that, but for a saddle's unstable one. Diffusion is that of a walk on the listed hops. A hop with no prefactor of its own takes that of r²SCAN's limiting one, and a form with no vibrations of its own takes the entropy of r²SCAN's lowest. The walk's count of parallel paths can be threefold off. The temperatures stand for a working chip, an accelerated test and the hottest step in making its wiring, at zero pressure. The current's force isn't calculated here. Lengths are in Å, volumes in Å³, charges in e and moments in μB. Bader charges are rough, and are left out where the program found their basins unstable.", "search": {"about": "The potential tried hops of near atoms of either element into an empty site, and of two in a chain where one alone fell back. The defect had to stay within about 5 Å across, with at most three further misplaced atoms or empty sites, and no deeper than 1.6 Å. That width left out its displaced neighbours. A second search, from another seed, went on from the first. It sought no saddle over 7 eV. r²SCAN screened the likely hops by single points, and refined the lowest routes by climbing-image elastic bands.", "on the potential": {"forms": 24, "elastic bands": 79}, "in r²SCAN": {"single points": 13, "relaxations": 5, "elastic bands": 4}}, "effective formation energy of its lowest form, eV": {"r²SCAN": 1.0}, "supercell": [[8.7033, -7.467, 0.0], [8.7033, 7.467, 0.0], [0.0, 0.0, 24.0]], "top layers of the clean face, in r²SCAN": {"Al": {"mean Bader charge": 1.48}, "Ru": {"mean Bader charge": -2.79}}, "forms, with energies over each method's lowest": [{"form": 1, "energy, eV": {"r²SCAN": 0.0, "PBEsol": 0.0, "RPBE": 0.0}, "in r²SCAN": {"parts": [{"part": "Al vacancy", "site's depth under the top": 0.0, "neighbours": {"Ru": "1 at 2.38, 1 at 2.52, 2 at 2.70", "Al": "1 at 2.76, 2 at 2.93"}, "neighbours in the perfect cell": {"Ru": "1 at 2.48, 1 at 2.50, 2 at 2.63", "Al": "1 at 2.80, 2 at 2.93"}, "neighbours' mean Bader charges": {"Ru": -2.47, "Al": 1.71}}], "structure": {"elements, in order": "Al24Ru16Al31Ru20", "positions": [[8.7033, -0.1135, 6.5], [8.7033, -4.9309, 7.3071], [8.7033, -2.2813, 8.1142], [10.8791, -0.7475, 8.5814], [10.8791, -5.565, 9.3885], [10.8791, -2.9154, 10.1956], [13.0549, -0.1135, 6.5], [4.3516, 2.5361, 7.3071], [13.0549, -2.2813, 8.1142], [15.2308, -0.7475, 8.5814], [6.5275, 1.902, 9.3885], [6.5275, 4.5516, 10.1956], [8.7033, 7.3535, 6.5], [8.7033, 2.5361, 7.3071], [8.7033, 5.1857, 8.1142], [2.1758, -0.7475, 8.5814], [10.8791, 1.902, 9.3885], [10.8791, 4.5516, 10.1956], [4.3516, -0.1135, 6.5], [13.0549, 2.5361, 7.3071], [4.3516, -2.2813, 8.1142], [6.5275, -0.7475, 8.5814], [6.5275, -5.565, 9.3885], [6.5275, -2.9154, 10.1956], [2.1758, 1.09, 6.8666], [10.8791, -3.4849, 7.7476], [8.7033, -7.011, 8.948], [8.7033, -4.1189, 9.829], [6.5275, 1.09, 6.8666], [6.5275, 3.9821, 7.7476], [4.3516, 0.456, 8.948], [4.3516, 3.3481, 9.829], [10.8791, 1.09, 6.8666], [10.8791, 3.9821, 7.7476], [8.7033, 0.456, 8.948], [8.7033, 3.3481, 9.829], [15.2308, 1.09, 6.8666], [6.5275, -3.4849, 7.7476], [13.0549, 0.456, 8.948], [13.0549, 3.3481, 9.829], [8.7032, -1.3874, 10.6414], [8.7033, -6.1914, 11.469], [8.703, -3.5411, 12.2694], [10.869, -2.0328, 12.7147], [2.1858, 0.6144, 13.5129], [10.8684, -4.1521, 14.4376], [8.703, -2.7146, 14.8514], [13.0523, -1.3858, 10.635], [4.3504, 1.2766, 11.4894], [13.0447, -3.525, 12.2575], [6.5326, 5.4307, 12.7401], [6.5202, 0.6473, 13.5163], [6.5221, 3.3071, 14.492], [13.0562, -2.7343, 14.8441], [4.3591, -0.0021, 15.3655], [8.7032, 6.0971, 10.6976], [8.7031, 1.2821, 11.4821], [8.7031, 3.9315, 12.2685], [10.8736, 5.431, 12.7403], [10.8854, 0.6473, 13.5159], [10.884, 3.3072, 14.4919], [8.7032, 4.7833, 14.8439], [8.7022, 0.0267, 15.3763], [4.3542, -1.3857, 10.635], [13.0559, 1.2767, 11.4894], [4.3614, -3.5251, 12.2574], [6.5369, -2.0329, 12.7145], [15.2201, 0.6146, 13.5131], [6.5372, -4.1521, 14.4374], [4.3493, -2.7339, 14.8438], [13.0475, -0.0025, 15.3658], [10.8756, -0.173, 11.0083], [10.875, -4.7337, 11.9086], [8.7029, -0.8266, 13.0504], [8.7028, -5.3676, 13.9491], [10.8729, -1.4294, 15.1026], [15.225, -0.181, 11.0115], [6.5209, 2.7418, 11.9305], [13.0381, -0.844, 13.0382], [4.3311, 2.1093, 14.0041], [15.1743, -1.4667, 15.1136], [2.1814, -0.181, 11.0114], [10.8853, 2.7417, 11.9304], [8.7029, 6.6805, 13.1432], [8.7031, 2.1116, 13.998], [2.2326, -1.4656, 15.1141], [6.531, -0.173, 11.0082], [6.531, -4.734, 11.9086], [4.3681, -0.8439, 13.038], [13.0744, 2.1089, 14.0044], [6.5328, -1.4303, 15.1027]]}}}, {"form": 2, "energy, eV": {"r²SCAN": 0.74, "PBEsol": 0.61, "RPBE": 0.67}, "in r²SCAN": {"parts": [{"part": "Al vacancy", "site's depth under the top": 0.5}]}}, {"form": 3, "energy, eV": {"r²SCAN": 0.76, "PBEsol": 0.64, "RPBE": 0.69}, "in r²SCAN": {"parts": [{"part": "Al vacancy", "site's depth under the top": 0.9}]}}], "hops, with energies likewise": [{"hop": 1, "from form": 2, "to form": 3, "moves": ["Al goes 2.27 Å, from Al's site to Al's site"], "saddle, eV": {"r²SCAN": 1.13, "PBEsol": 0.96, "RPBE": 1.0}, "r²SCAN Vineyard prefactor from form 1, THz": 53.0}, {"hop": 2, "from form": 1, "to form": 2, "moves": ["Al goes 2.8 Å, from Al's site to Al's site"], "saddle, eV": {"r²SCAN": 1.2, "PBEsol": 1.06, "RPBE": 1.06}}, {"hop": 3, "from form": 3, "to form": 1, "moves": ["Al goes 4.11 Å, from Al's site to Al's site"], "saddle, eV": {"r²SCAN": 2.13, "PBEsol": 1.99, "RPBE": 1.93}, "r²SCAN Vineyard prefactor from form 1, THz": 260.0}], "directions": {"along [-110]": {"the hops in one period of r²SCAN's route, each in some orientation and sense": [1, 1], "limiting hop": {"r²SCAN": 1, "PBEsol": 1, "RPBE": 1}, "migration barrier, eV": {"r²SCAN": 1.13, "PBEsol": 0.96, "RPBE": 1.0, "spread": "0.17 eV, or 16% of their mean size"}, "form 1 isn't on this route, whose barrier from its own lowest form is, in eV": {"r²SCAN": 0.39, "PBEsol": 0.35, "RPBE": 0.34}, "activation energy, with its formation, eV": {"r²SCAN": 2.13, "PBEsol": 2.12, "RPBE": 1.87, "spread": "0.25 eV, or 12% of their mean size"}, "rates": {"r²SCAN unstable mode, i THz": 2.7, "r²SCAN Vineyard prefactor from form 1, in the fixed cell, THz": 53.0, "log10 of the passages over one such saddle each way, per second, over the number of defects in the lowest form": {"100 °C": {"r²SCAN": -1.5, "PBEsol": 0.7, "RPBE": 0.2, "spread": 2.2}, "300 °C": {"r²SCAN": 3.8, "PBEsol": 5.3, "RPBE": 4.9, "spread": 1.5}, "400 °C": {"r²SCAN": 5.3, "PBEsol": 6.5, "RPBE": 6.2, "spread": 1.2}}}, "log10 of the defect's own diffusion coefficient at 300 °C, in cm²/s": {"r²SCAN": -11.2, "PBEsol": -9.8, "RPBE": -10.1}, "log10 of δD, in cm³/s": {"100 °C": {"r²SCAN": -39.0, "PBEsol": -39.0, "RPBE": -35.7, "spread": 3.3}, "300 °C": {"r²SCAN": -29.0, "PBEsol": -29.0, "RPBE": -26.8, "spread": 2.2}, "400 °C": {"r²SCAN": -26.2, "PBEsol": -26.3, "RPBE": -24.4, "spread": 1.9}}, "limiting saddle, in r²SCAN": {"moving atoms": [{"element": "Al", "off the straight line": 0.17, "neighbours": {"Ru": "1 at 2.46, 1 at 2.48", "Al": "1 at 2.70, 1 at 2.74, 1 at 3.07"}, "Bader charge": 1.48}], "structure": {"elements, in order": "Al24Ru16Al31Ru20", "positions": [[8.7033, -0.1135, 6.5], [8.7033, -4.9309, 7.3071], [8.7033, -2.2813, 8.1142], [10.8791, -0.7475, 8.5814], [10.8791, -5.565, 9.3885], [10.8791, -2.9154, 10.1956], [13.0549, -0.1135, 6.5], [4.3516, 2.5361, 7.3071], [13.0549, -2.2813, 8.1142], [15.2308, -0.7475, 8.5814], [6.5275, 1.902, 9.3885], [6.5275, 4.5516, 10.1956], [8.7033, 7.3535, 6.5], [8.7033, 2.5361, 7.3071], [8.7033, 5.1857, 8.1142], [2.1758, -0.7475, 8.5814], [10.8791, 1.902, 9.3885], [10.8791, 4.5516, 10.1956], [4.3516, -0.1135, 6.5], [13.0549, 2.5361, 7.3071], [4.3516, -2.2813, 8.1142], [6.5275, -0.7475, 8.5814], [6.5275, -5.565, 9.3885], [6.5275, -2.9154, 10.1956], [2.1758, 1.09, 6.8666], [10.8791, -3.4849, 7.7476], [8.7033, -7.011, 8.948], [8.7033, -4.1189, 9.829], [6.5275, 1.09, 6.8666], [6.5275, 3.9821, 7.7476], [4.3516, 0.456, 8.948], [4.3516, 3.3481, 9.829], [10.8791, 1.09, 6.8666], [10.8791, 3.9821, 7.7476], [8.7033, 0.456, 8.948], [8.7033, 3.3481, 9.829], [15.2308, 1.09, 6.8666], [6.5275, -3.4849, 7.7476], [13.0549, 0.456, 8.948], [13.0549, 3.3481, 9.829], [8.7044, -1.383, 10.6489], [8.7117, -6.1983, 11.4515], [8.6933, -3.5131, 12.3102], [10.8853, -2.0149, 12.7521], [2.186, 0.6169, 13.4823], [9.8709, -3.4793, 14.7848], [8.6629, -7.5337, 15.3835], [13.0543, -1.3824, 10.6407], [4.3392, 1.2793, 11.485], [13.0418, -3.5323, 12.2572], [6.5117, 5.4122, 12.7233], [6.4938, 0.6674, 13.5165], [6.4572, 3.3132, 14.4967], [12.8533, -2.7644, 14.8135], [4.4849, -0.0411, 15.3684], [8.6996, 6.0766, 10.6322], [8.7038, 1.2734, 11.4997], [8.6977, 3.9501, 12.2578], [10.884, 5.4151, 12.7296], [10.8874, 0.6874, 13.4635], [10.9042, 3.3267, 14.4847], [8.7046, 4.7085, 14.8657], [8.6613, 0.0543, 15.3467], [4.3583, -1.3831, 10.6355], [13.0618, 1.2854, 11.4868], [4.3686, -3.5206, 12.2612], [6.5423, -2.0147, 12.7089], [15.236, 0.625, 13.5213], [6.7136, -4.0955, 14.4558], [4.4043, -2.7563, 14.8627], [13.0909, 0.0213, 15.3718], [10.8849, -0.1709, 11.0027], [10.866, -4.7106, 11.9473], [8.7023, -0.8094, 13.0442], [8.7266, -5.4878, 13.9477], [10.8649, -1.2384, 15.1499], [15.2291, -0.1811, 11.0115], [6.5145, 2.7385, 11.9287], [13.0553, -0.8207, 13.0506], [4.3025, 2.1071, 13.9952], [15.1882, -1.4824, 15.1079], [2.178, -0.1906, 11.0067], [10.8874, 2.751, 11.9204], [8.6942, 6.5846, 13.0422], [8.6985, 2.1525, 14.0017], [2.203, -1.4083, 15.1055], [6.5255, -0.1658, 11.0052], [6.543, -4.7355, 11.9244], [4.3612, -0.8548, 13.0459], [13.0979, 2.1379, 14.0103], [6.5807, -1.4645, 15.086]]}}}, "across [-110]": {"the hops in one period of r²SCAN's route, each in some orientation and sense": [3, 2, 1], "limiting hop": {"r²SCAN": 3, "PBEsol": 3, "RPBE": 3}, "migration barrier, eV": {"r²SCAN": 2.13, "PBEsol": 1.99, "RPBE": 1.93, "spread": "0.20 eV, or 10% of their mean size"}, "activation energy, with its formation, eV": {"r²SCAN": 3.12, "PBEsol": 3.14, "RPBE": 2.8, "spread": "0.34 eV, or 11% of their mean size"}, "rates": {"r²SCAN unstable mode, i THz": 3.1, "r²SCAN Vineyard prefactor from form 1, in the fixed cell, THz": 260.0, "log10 of the passages over one such saddle each way, per second, over the number of defects in the lowest form": {"100 °C": {"r²SCAN": -14.3, "PBEsol": -12.4, "RPBE": -11.6, "spread": 2.7}, "300 °C": {"r²SCAN": -4.3, "PBEsol": -3.0, "RPBE": -2.5, "spread": 1.8}, "400 °C": {"r²SCAN": -1.5, "PBEsol": -0.5, "RPBE": 0.0, "spread": 1.5}}}, "log10 of the defect's own diffusion coefficient at 300 °C, in cm²/s": {"r²SCAN": -18.2, "PBEsol": -17.0, "RPBE": -16.5}, "log10 of δD, in cm³/s": {"100 °C": {"r²SCAN": -50.7, "PBEsol": -51.1, "RPBE": -46.4, "spread": 4.7}, "300 °C": {"r²SCAN": -36.0, "PBEsol": -36.3, "RPBE": -33.2, "spread": 3.1}, "400 °C": {"r²SCAN": -31.9, "PBEsol": -32.2, "RPBE": -29.6, "spread": 2.6}}, "limiting saddle, in r²SCAN": {"moving atoms": [{"element": "Al", "off the straight line": 1.11, "neighbours": {"Ru": "1 at 2.49, 1 at 2.61", "Al": "1 at 2.52, 1 at 2.93"}, "Bader charge": 0.88}], "structure": {"elements, in order": "Al24Ru16Al31Ru20", "positions": [[8.7033, -0.1135, 6.5], [8.7033, -4.9309, 7.3071], [8.7033, -2.2813, 8.1142], [10.8791, -0.7475, 8.5814], [10.8791, -5.565, 9.3885], [10.8791, -2.9154, 10.1956], [13.0549, -0.1135, 6.5], [4.3516, 2.5361, 7.3071], [13.0549, -2.2813, 8.1142], [15.2308, -0.7475, 8.5814], [6.5275, 1.902, 9.3885], [6.5275, 4.5516, 10.1956], [8.7033, 7.3535, 6.5], [8.7033, 2.5361, 7.3071], [8.7033, 5.1857, 8.1142], [2.1758, -0.7475, 8.5814], [10.8791, 1.902, 9.3885], [10.8791, 4.5516, 10.1956], [4.3516, -0.1135, 6.5], [13.0549, 2.5361, 7.3071], [4.3516, -2.2813, 8.1142], [6.5275, -0.7475, 8.5814], [6.5275, -5.565, 9.3885], [6.5275, -2.9154, 10.1956], [2.1758, 1.09, 6.8666], [10.8791, -3.4849, 7.7476], [8.7033, -7.011, 8.948], [8.7033, -4.1189, 9.829], [6.5275, 1.09, 6.8666], [6.5275, 3.9821, 7.7476], [4.3516, 0.456, 8.948], [4.3516, 3.3481, 9.829], [10.8791, 1.09, 6.8666], [10.8791, 3.9821, 7.7476], [8.7033, 0.456, 8.948], [8.7033, 3.3481, 9.829], [15.2308, 1.09, 6.8666], [6.5275, -3.4849, 7.7476], [13.0549, 0.456, 8.948], [13.0549, 3.3481, 9.829], [8.7055, -1.3878, 10.6475], [8.7019, -6.1976, 11.4636], [8.7212, -3.5481, 12.2769], [10.8842, -2.0806, 12.8415], [2.2051, 0.5857, 13.2995], [9.0223, -2.8119, 14.8466], [10.4018, -6.2968, 15.693], [13.0526, -1.381, 10.6398], [4.3585, 1.2743, 11.4686], [13.0411, -3.5296, 12.2508], [6.519, 5.4438, 12.7261], [6.4637, 0.67, 13.5431], [6.424, 3.3478, 14.473], [12.8352, -2.7381, 14.8226], [4.3753, 0.0147, 15.379], [8.6871, 6.086, 10.6861], [8.7058, 1.2755, 11.4919], [8.6917, 3.9368, 12.2685], [10.8732, 5.4087, 12.7508], [10.8827, 0.6873, 13.4496], [10.8784, 3.2824, 14.4873], [8.714, 4.7665, 14.8469], [8.6069, 0.0366, 15.3765], [4.3657, -1.3925, 10.6338], [13.054, 1.2812, 11.4948], [4.3677, -3.5188, 12.2651], [6.5521, -2.0288, 12.7133], [15.2892, 0.642, 13.5394], [6.6299, -4.11, 14.4544], [4.3446, -2.7168, 14.8673], [13.1456, 0.0416, 15.3653], [10.8772, -0.186, 11.0125], [10.8835, -4.7459, 11.8818], [8.7178, -0.8371, 13.059], [8.8236, -5.3566, 14.0081], [10.8821, -1.1072, 15.1701], [15.2236, -0.1693, 11.0137], [6.5137, 2.7387, 11.9303], [13.0369, -0.8198, 13.0415], [4.2444, 2.1243, 13.9873], [15.1511, -1.5179, 15.0959], [2.178, -0.2222, 10.9697], [10.8826, 2.7535, 11.9253], [8.7009, 6.6413, 13.1189], [8.6718, 2.126, 14.0046], [2.2068, -1.3329, 15.1419], [6.5318, -0.1701, 11.016], [6.5399, -4.7353, 11.9242], [4.3648, -0.8568, 13.046], [13.0954, 2.1407, 14.0184], [6.5597, -1.4735, 15.0965]]}}}}, "for reference, copper's vacancy on (111), calculated alike": {"migration barrier, eV": {"r²SCAN": 0.74, "PBEsol": 0.75, "RPBE": 0.63}, "activation energy, with its formation, eV": {"r²SCAN": 1.61, "PBEsol": 1.68, "RPBE": 1.35}}, "doubts": ["In r²SCAN the Ru vacancy on (112) forms for under 0.15 eV, so in equilibrium this face wouldn't stay as it was cut.", "Some of these results are doubtful; see the notes after them."], "notes_on_the_results": {"doubts": ["In r²SCAN the Al adatom on (112) forms for under 0.15 eV, so in equilibrium this face wouldn't stay as it was cut.", "Among the single defects, which set the chemical potentials: The search found other magnetic states, lower by up to 0.53 eV in r²SCAN, 0.19 eV in PBEsol and 0.26 eV in RPBE. Their energies are used, but their structures weren't relaxed again. r²SCAN tends to overstate metals' magnetism."]}, "run_times": ["r²SCAN relaxation of the crystal, and its stresses in each functional, in the DFT code (5 atoms): 140 s on 16 vCPUs (AMD EPYC).", "r²SCAN relaxation of the clean face in the DFT code (23 atoms): 13 s on 16 vCPUs (AMD EPYC).", "r²SCAN relaxation, 6 runs (91 to 92 atoms): 9 to 20 s each on one H100.", "r²SCAN single point, with a search for lower electronic states, in the DFT code, 7 runs (91 to 92 atoms): 21 to 33 s each on one H100.", "PBEsol single point, with a search for lower electronic states, in the DFT code, 7 runs (91 to 92 atoms): 14 to 30 s each on one H100.", "RPBE single point, with a search for lower electronic states, in the DFT code, 7 runs (91 to 92 atoms): 14 to 21 s each on one H100.", "r²SCAN vibrations in the DFT code (92 atoms): 74 s on one H100.", "search for forms and paths on a learned potential, 2 runs (91 atoms): 445 to 641 s each on 16 vCPUs (AMD EPYC).", "r²SCAN single points on proposed structures in the DFT code, 3 runs (91 atoms): 8 to 26 s each on one H100.", "r²SCAN climbing-image elastic band in the DFT code, 4 runs (91 atoms): 21 to 47 s each on one H100.", "r²SCAN vibrations, for some of the atoms, in the DFT code, 10 runs (91 atoms): 115 to 128 s each on one H100."]}